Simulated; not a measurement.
{"formula": "Ce6TaO12", "space_group": "R-3", "property": "plasma frequency and Fermi velocity", "method": {"name": "r²SCAN+U (U = 1 eV on Ce)", "program": "The DFT code and BoltzTraP2 26.3.1", "known_error": "In our tests on 28 metals, its plasma frequencies missed the measured ones by 13% in the median and were mostly too high, most of all in the magnets Fe and FeSn, at 1.7 and 2.6 times the measured."}, "notes": ["BoltzTraP2 interpolated the bands from 376 irreducible k-points. The sums over the Fermi surface are at 300 K, without spin–orbit coupling. The plasma frequency is Drude's, unscreened. All electrons are taken to have one mean free path λ, which isn't calculated. Correlations that make electrons heavier are left out.", "These figures depend on the U, and this method can leave a real Mott insulator metallic.", "These are the figures of the magnetic order that is given, and can change much with that order.", "Where Ce's 4f states lie at the Fermi level, their correlation can make the real velocity and plasma frequency far lower.", "The remaining notes are on the crystal's structure and ground state.", "r²SCAN+U can choose the wrong magnetic order, or give one to a crystal that really has none."], "caution": "The crystal's structure or ground state is in some doubt; see the notes after the results.", "values": {"plasma_frequency_eV": 0.21, "rms_fermi_velocity_1e5_m_per_s": 0.14, "resistivity_times_mean_free_path_1e-16_ohm_m2": 164, "lowest_plasma_frequency_eV": 0.21, "highest_plasma_frequency_eV": 0.22, "resistivity_times_mean_free_path_along_best_axis_1e-16_ohm_m2": 156, "resistivity_times_mean_free_path_along_worst_axis_1e-16_ohm_m2": 183, "spin_polarisation_of_current_percent": 100}, "structure": {"cell": {"a": 10.168, "c": 9.719}, "sites": [["Ce", "18f", 0.0483, 0.2567, 0.6525], ["Ta", "3a", 0, 0, 0], ["O", "18f", 0.0355, 0.2251, 0.402], ["O", "18f", 0.0398, 0.1855, 0.8916]], "relaxed_in": "r²SCAN+U (U = 1 eV on Ce)", "starting_structure": "a calculated one from the Alexandria database"}, "ground_state": {"method": "r²SCAN+U", "program": "dft", "energy_above_hull_meV_per_atom": 0, "magnetic_order": "ferromagnetic", "kind_of_order_is_decided_in_this_method": false}, "notes_on_the_results": {"notes": ["The plasma frequency is 0.22 eV in the ab plane and 0.21 along c, with a root mean square of 0.21.", "The resistivity times λ is 156 × 10⁻¹⁶ Ω m² in the ab plane and 183 along c, with a harmonic mean of 164.", "The mean plasma frequency is 0.21 eV for the majority spin and 0.00 eV for the minority spin, which add in squares. In these sums the two spins have 1.36 and 0.00 states per eV and atom. With one relaxation time, the current's spin polarisation is 100%, in favour of the majority spin.", "The remaining notes are on the crystal's structure and ground state.", "One compound that might be among its lowest competing phases, Ce₁₆O₂₇ (from the Materials Project, space group P1, with 86 atoms in its primitive cell), went uncalculated, so the energy above the hull may be too low.", "The magnetic order is undecided, since the lowest states are too close to rank with confidence.", "The ground state's Fermi level lies less than 0.1 eV below a gap of about 1.3 eV, with 1 hole between them for every 19 atoms.", "The crystal comes out as a metal with its U, which suits insulators: a U favours moments, and an order of charges or orbitals that would open a gap can be missed."]}, "run_times": {"this_property": ["r²SCAN+U single point with band energies, 5 runs (19 atoms, 320 k-points, spin-polarised): from 65 s (bands at 50 k-points) to 2.3 min (bands at 320 k-points) on 16 vCPUs (AMD EPYC), summing to 8.8 min.", "BoltzTraP2, band interpolation and Boltzmann transport, 3 runs (19 atoms, 6 bands): from 3 s (50 irreducible k-points) to 3 s (376 irreducible k-points) on 4 vCPUs, summing to 9 s.", "Together these used 2.4 vCPU-hours."]}}